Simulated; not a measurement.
{"formula": "InVTe3", "space_group": "P2_1/m", "property": "electric field gradients and quadrupole couplings", "method": {"name": "r²SCAN+rVV10", "program": "dft", "known_error": "In our tests on 74 crystals, none a known magnet or with a U, 83 quadrupole couplings lay typically 10% from the measured ones, but small ones can be far off, and in four salts with nearly degenerate d orbitals Fe's Mössbauer splittings were mostly 1.6 to 3 times too large."}, "notes": ["The gradients are for atoms at rest. Vzz is the tensor's principal value of largest size. A coupling is the size of eQVzz/h, for the isotope's tabulated quadrupole moment Q (Stone, IAEA, INDC(NDS)-0833, 2021). A site's number counts its element's sites in the structure's order.", "Spin–orbit coupling is left out, which can move the gradients at and beside In and Te. In our tests it moved some heavy elements' by next to nothing, and Bi's in Bi₂Se₃ by over half.", "The gradients are those of the magnetic state, whose order, uneven filling of the orbitals or slight distortion can give a site a gradient or an asymmetry that the structure's symmetry forbids. Where it makes a site's atoms differ, the largest is given. An NQR line leaves out the hyperfine field of that order, which would split it.", "The remaining notes are on the crystal's structure and ground state.", "Without a U, the gap in r²SCAN+rVV10 of a compound with moments on an open d shell can be several times too narrow.", "r²SCAN+rVV10 can choose the wrong magnetic order, or give one to a crystal that really has none."], "structure": {"cell": {"a": 7.367, "b": 4.179, "c": 9.494, "beta": 94.15}, "sites": [["In", "2e", 0.1745, 0.25, 0.4026], ["V", "2e", 0.4158, 0.25, 0.871], ["Te", "2e", 0.0699, 0.25, 0.6886], ["Te", "2e", 0.5239, 0.25, 0.3199], ["Te", "2e", 0.7474, 0.25, 0.9879]], "relaxed_in": "r²SCAN+rVV10", "starting_structure": "a calculated one from the Alexandria database"}, "values": {"sites": {"In": {"Vzz_1e21_V_per_m2": -11.1, "asymmetry": 0.15, "Vzz_axis": "towards a neighbouring Te", "isotope": "115In", "quadrupole_coupling_size_MHz": 208, "highest_NQR_line_MHz": 34.6}, "V": {"Vzz_1e21_V_per_m2": 3.61, "asymmetry": 0.24, "isotope": "51V", "quadrupole_coupling_size_MHz": 4.53, "highest_NQR_line_MHz": 0.966}, "Te1": {"Vzz_1e21_V_per_m2": 7.32, "asymmetry": 0.73}, "Te2": {"Vzz_1e21_V_per_m2": 40.6, "asymmetry": 0.31}, "Te3": {"Vzz_1e21_V_per_m2": -14.0, "asymmetry": 0.38}}}, "ground_state": {"method": "r²SCAN+rVV10", "program": "dft", "energy_above_hull_meV_per_atom": 55, "magnetic_order": "antiferromagnetic"}, "notes_on_the_results": {"notes": ["By Löwdin's projections, In's p orbital along the axis of Vzz holds 0.63 electrons, and the two across it 0.53 each on average. These counts move charge from anions to cations, so they compare only between sites with like neighbours, and to about 0.03 electron. In our tests an imbalance of under 0.2 electron followed the gradient poorly."]}, "run_times": {"this_property": ["r²SCAN+rVV10 single point with electric field gradients (20 atoms, 160 k-points, spin-polarised): 52 s on 16 vCPUs (AMD EPYC).", "r²SCAN+rVV10 single point (20 atoms, 160 k-points, spin-polarised): 73 s on 16 vCPUs (AMD EPYC).", "Together these used 33 vCPU-minutes."]}}